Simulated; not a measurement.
{"formula": "Fe3SnGe2", "space_group": "P6/mmm", "property": "vacancy", "of": {"defect": "Sn vacancy", "charge": 0}, "method": {"name": "r²SCAN supercell, relaxed in a fixed cell", "program": "dft", "known_error": "In 25 pure metals the vacancy's energy was 0.3 eV from the measured one on average and up to 1.1 eV off; no alloy or metallic compound was checked, and of magnetic compounds only two oxides, whose O vacancies were 0.3 and 0.9 eV too high."}, "notes": ["It is in an antiferromagnetic supercell of 48 atoms that repeats every 9.6 Å.", "The values leave out spin–orbit coupling.", "The remaining notes are on the crystal's structure and ground state.", "r²SCAN puts the magnetic metals Cr, Fe and Co too low in energy beside many of their compounds, so one that has been made can seem unstable, most of all where that element is among its competing phases. r²SCAN puts grey tin, the reference for Sn, about 0.1 eV per atom too far below white tin, the metal (against the real difference in Mehl et al., arXiv:2010.07168). So a metal's formation energy can be about 0.1 eV too high for each Sn atom, as our fit to measured intermetallics also finds, with a wide scatter. That changes its energy above the hull only where elemental Sn is a competing phase.", "r²SCAN can give a metal moments that are too large, or that the real one lacks, and can choose the wrong order."], "caution": "Some of these results are doubtful; see the notes after them.", "structure": {"cell": {"a": 5.203, "c": 4.011}, "sites": [["Fe", "3f", 0.5, 0, 0], ["Sn", "1a", 0, 0, 0], ["Ge", "2d", "1/3", "2/3", 0.5]], "relaxed_in": "r²SCAN", "starting_structure": "a calculated one from the Open Quantum Materials Database"}, "values": {"formation_energy_with_its_atom_put_in_its_element_eV": 1.59, "the_same_with_no_atom_moved_eV": 1.8, "element_as": "grey Sn (space group Fd-3m)", "change_of_net_moment_muB": 0.4}, "ground_state": {"method": "r²SCAN", "program": "dft", "energy_above_hull_meV_per_atom": 95, "magnetic_order": "antiferromagnetic"}, "notes_on_the_results": {"notes": ["Relaxing moves the nearest atoms: 6 Fe by 0.05 Å inwards.", "A learned potential (PET-OMat) gave DFT its first guess, and found no other low minimum by pushing the atoms around this vacancy.", "The crystal lies above a mixture that has elemental Sn, so Sn's chemical potential in it may be above the element's, which would raise the energy by as much."]}, "run_times": {"this_property": ["The learned potential PET-OMat, relaxations of a supercell with a vacancy (47 atoms, 1 defect position): 46 s on 16 vCPUs (AMD EPYC).", "r²SCAN relaxation in a fixed cell, 2 runs (3×3×3 k-mesh, spin-polarised): 49 s (47 atoms, 5 steps) and 62 s (48 atoms, 4 steps) on 16 vCPUs (Intel Xeon).", "r²SCAN single point, 3 runs (spin-polarised): from 40 s (47 atoms, 3×3×3 k-mesh) to 3.7 min (47 atoms, 6×6×6 k-mesh) on 16 vCPUs (Intel Xeon), summing to 5.2 min.", "r²SCAN single point (12 atoms, 108 k-points, spin-polarised): 15 s on 4 vCPUs (Intel Xeon).", "Together these used 2.1 vCPU-hours.", "Its runs, timed or not, include those on the perfect crystal, but not any shared ones behind its element's energy."]}}